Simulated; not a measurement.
{"formula": "RbZnCl3", "space_group": "Cmc2_1", "property": "effective masses", "method": {"name": "r²SCAN+rVV10 without spin–orbit coupling or phonons, as the bare bands' conductivity masses, averaged over each edge's carriers at 300 K", "program": "The DFT code and BoltzTraP2 26.3.1", "known_error": "In our tests against HSE06 with spin–orbit coupling, r²SCAN's mean masses were 8% off for the electrons of 12 semiconductors and 13% off for the holes of nine, which were mostly too light."}, "notes": ["A carrier's mass is the harmonic mean over directions.", "The distance to the next band is the least at one k-point, among the states within 0.1 eV of the edge.", "The remaining notes are on the crystal's structure and ground state.", "The gap of a halide in r²SCAN+rVV10 is typically 25 to 35% too narrow, by our tests."], "caution": "The crystal's structure or ground state is in some doubt; see the notes after the results.", "values": {"electron_mass_mₑ": 0.44, "electron_masses_by_direction_mₑ": {"along a": 0.39, "along b": 0.45, "along c": 0.48}, "electron_density_of_states_mass_mₑ": 0.43, "effective_density_of_conduction_states_at_300_K_per_cm3": 7e+18, "conduction_bottom_at": "Γ", "distance_to_the_next_conduction_band_eV": 1.1, "hole_mass_mₑ": 2.2, "hole_masses_by_direction_mₑ": {"along a": 0.84, "along c": 9.2, "along b": 19}, "hole_density_of_states_mass_mₑ": 4.4, "effective_density_of_valence_states_at_300_K_per_cm3": 2.3e+20, "valence_top_at": "Γ", "distance_to_the_next_valence_band_eV": 0.0}, "structure": {"cell": {"a": 7.265, "b": 12.688, "c": 5.943}, "sites": [["Rb", "4a", 0, 0.1362, 0], ["Zn", "4a", 0, 0.4282, 0.1207], ["Cl", "4a", 0, 0.3992, 0.5062], ["Cl", "8b", 0.2327, 0.1384, 0.5065]], "relaxed_in": "r²SCAN+rVV10", "starting_structure": "a calculated one from the Open Quantum Materials Database"}, "ground_state": {"method": "r²SCAN+rVV10", "program": "dft", "energy_above_hull_meV_per_atom": 5, "magnetic_order": "none"}, "notes_on_the_results": {"notes": ["The remaining notes are on the crystal's structure and ground state.", "The crystal's relaxation moved far from the starting structure.", "The crystal's relaxation began in space group P2_1 with 10 atoms in the primitive cell, and ended within 0.03 Å of the higher symmetry of space group Cmc2_1."]}, "run_times": {"this_property": ["r²SCAN+rVV10 single point with band energies, 6 runs (10 atoms, 32 k-points): from 5 s (bands at 53 k-points) to 28 s (bands at 290 k-points) on 16 vCPUs, summing to 73 s.", "BoltzTraP2, band interpolation and Boltzmann transport (10 atoms, 8 bands, 632 irreducible k-points): 38 s on 4 vCPUs (AMD EPYC).", "Together these used 22 vCPU-minutes."]}}